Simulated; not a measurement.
{"formula": "Pd3Cu2Zn4", "space_group": "C2/m", "property": "Bader charges", "method": {"name": "r²SCAN, with Bader's analysis of the density", "program": "our DFT code", "known_error": "In our tests on over 100 crystals, our DFT code's and VASP's mean charges of an element differed by 0.01 e in the median, and by about 0.3 e at most, in perchlorates, where our DFT code's match a calculation with all the electrons."}, "notes": ["Sites are numbered by element in the order of the structure's list, and are given only where an element's atoms differ by 0.05 e or more.", "A Bader charge is not an oxidation state: in a salt it's usually smaller, and in an alloy it also counts how the atoms share the space.", "Our own script averages the atoms' charges, and gives any maximum of the density on a bond between two like atoms of a non-metal or metalloid to those atoms.", "Electrons between the atoms, as in an electride, count as an atom's unless the density has a maximum there."], "structure": {"cell": {"a": 8.198, "b": 3.851, "c": 7.954, "beta": 104.33}, "sites": [["Pd", "2a", 0, 0, 0], ["Pd", "4i", 0.3307, 0, 0.4248], ["Cu", "4i", 0.3355, 0, 0.7809], ["Zn", "4i", 0.0079, 0, 0.3372], ["Zn", "4i", 0.334, 0, 0.1072]], "relaxed_in": "r²SCAN", "starting_structure": "a calculated one from the Alexandria database"}, "values": {"mean_charges_e": {"Pd": -0.52, "Cu": 0.06, "Zn": 0.36}, "charges_of_unlike_sites_e": {"Pd1": -0.61, "Pd2": -0.47, "Zn1": 0.38, "Zn2": 0.33}, "mean_basin_volumes_Å3": {"Pd": 16.7, "Cu": 12.2, "Zn": 11.8}}, "ground_state": {"method": "r²SCAN", "program": "our DFT code", "energy_above_hull_meV_per_atom": 75, "magnetic_order": "none"}, "run_times": {"this_property": ["Our DFT code, r²SCAN single point with Bader charges (9 atoms, 768 k-points): 21 s on 16 vCPUs (AMD EPYC)."]}}